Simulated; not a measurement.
{"formula": "V3AlB4", "space_group": "Pmmm", "property": "electric field gradients and quadrupole couplings", "method": {"name": "r²SCAN", "program": "dft", "known_error": "In our tests on 74 crystals, none a known magnet or with a U, 83 quadrupole couplings lay typically 10% from the measured ones, but small ones can be far off, and in four salts with nearly degenerate d orbitals Fe's Mössbauer splittings were mostly 1.6 to 3 times too large."}, "notes": ["The gradients are for atoms at rest. Vzz is the tensor's principal value of largest size. A coupling is the size of eQVzz/h, for the isotope's tabulated quadrupole moment Q (Stone, IAEA, INDC(NDS)-0833, 2021). A site's number counts its element's sites in the structure's order.", "The gradients are those of the magnetic state, whose order, uneven filling of the orbitals or slight distortion can give a site a gradient or an asymmetry that the structure's symmetry forbids. Where it makes a site's atoms differ, the largest is given. An NQR line leaves out the hyperfine field of that order, which would split it."], "caution": "The crystal's structure or ground state is in some doubt; see the notes after the results.", "structure": {"cell": {"a": 2.966, "b": 3.049, "c": 8.16}, "sites": [["V", "1a", 0, 0, 0], ["V", "2s", 0.5, 0, 0.2984], ["Al", "1g", 0, 0.5, 0.5], ["B", "2r", 0, 0.5, 0.2189], ["B", "2t", 0.5, 0.5, 0.1069]], "relaxed_in": "r²SCAN", "starting_structure": "a calculated one from the Open Quantum Materials Database"}, "values": {"sites": {"V1": {"Vzz_1e21_V_per_m2": 2.55, "asymmetry": 0.57, "isotope": "51V", "quadrupole_coupling_size_MHz": 3.21, "highest_NQR_line_MHz": 0.664}, "V2": {"Vzz_1e21_V_per_m2": 1.93, "asymmetry": 0.38, "isotope": "51V", "quadrupole_coupling_size_MHz": 2.43, "highest_NQR_line_MHz": 0.513}, "Al": {"Vzz_1e21_V_per_m2": -0.59, "asymmetry": 0.22, "Vzz_axis": "along c (towards a neighbouring B)", "isotope": "27Al", "quadrupole_coupling_size_MHz": 2.11, "highest_NQR_line_MHz": 0.627}, "B1": {"Vzz_1e21_V_per_m2": 0.55, "asymmetry": 0.37, "isotope": "11B", "quadrupole_coupling_size_MHz": 0.539, "highest_NQR_line_MHz": 0.276}, "B2": {"Vzz_1e21_V_per_m2": 0.16, "asymmetry": 0.76, "isotope": "11B", "quadrupole_coupling_size_MHz": 0.158, "highest_NQR_line_MHz": 0.086}}}, "ground_state": {"method": "r²SCAN", "program": "dft", "energy_above_hull_meV_per_atom": 53, "magnetic_order": "ferromagnetic"}, "notes_on_the_results": {"notes": ["By Löwdin's projections, Al's p orbital along the axis of Vzz holds 0.68 electrons, and the two across it 0.80 each on average. These counts move charge from anions to cations, so they compare only between sites with like neighbours, and to about 0.03 electron. In our tests an imbalance of under 0.2 electron followed the gradient poorly.", "At V1, V2, B1 and B2, a coarser mesh of k-points may change the gradient by up to a quarter, or by 0.04 × 10²¹ V/m² where it is small.", "The remaining notes are on the crystal's structure and ground state.", "DFT often gives a metal weak moments that the real one lacks, so this one's may not be real."]}, "run_times": {"this_property": ["r²SCAN single point with electric field gradients, 2 runs (8 atoms, spin-polarised): 29 s (5,054 k-points) and 34 s (2,496 k-points) on 16 vCPUs (AMD EPYC).", "r²SCAN single point (8 atoms, 1,152 k-points, spin-polarised): 21 s on 16 vCPUs (AMD EPYC).", "Together these used 22 vCPU-minutes."]}}